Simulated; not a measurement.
{"title": "Diffusion of Cu through NiSi, by Ni vacancies", "series": ["Cu in silicides, on a metal's site", "Guests in NiSi, on the Ni site"], "method": "Plane-wave PAW DFT in our DFT code, in a neutral periodic cell of the ideal crystal, of fixed size, at 0 K, with no zero-point energy or spin–orbit coupling. The learned potential PET-MAD-S 1.6 proposed starting structures, and gives none of the values. r²SCAN relaxed them with quicker settings: a 2×2×2 k-mesh, a smearing of 0.2 eV, coarser grids, larger cores for a host's late metals, and plane waves that fade out around 390 eV. r²SCAN's energies are single points at those structures, on a 6×6×6 mesh (interpolated from a coarser one) with that cutoff at 510 eV and a search for lower electronic and magnetic states, and are extrapolated from a smearing of 0.1 eV to none. PBEsol, RPBE and optB86b-vdW gave single points on the coarse mesh, with spin only where r²SCAN has moments and with those structures stretched to each one's own lattice, and take r²SCAN's correction for the mesh.", "search": "The potential found 25 forms and tried 94 paths between them. r²SCAN then made 16 relaxations, screened the saddles that could matter by single points, and made 10 climbing-image elastic bands, from bent starts. No saddle's vibrations were calculated. The search allows one vacancy, within 4.8 Å of the guest, and at most one host atom on a wrong site, so it leaves out clusters of vacancies. This is diffusion through the perfect lattice, while in a real film grain boundaries are often much faster.", "definitions": "The migration barrier is the highest saddle of the lowest path found on which the guest can travel without end, over the defect's lowest form. The pair has to travel as a whole, so the vacancy must also get round the guest, or leave it and come back. A binding energy is positive where the two attract. The activation energies are the highest saddle over the lone guest on its site, with and without the cost of making the vacancy, and hold at low temperature while few guests are paired. But where a vacancy costs less than the binding energy, most guests on these sites are paired in equilibrium, so the one with equilibrium vacancies counts from the pair, and equals the migration barrier. Clusters aren't allowed for. A guest that prefers another sort of site has to pay that difference too. A removed host atom goes to a reservoir at either of two limits. Each is where the host meets that pure element (face-centred cubic Ni; diamond-cubic Si) or, if that comes first, where the other element's vacancies cost nothing. Each method has its own limits, which are named as in r²SCAN. These are outer bounds, which ignore antisites, the host's other compounds and any that the guest would form. A relaxation volume is by how much the defect would swell the crystal at a fixed shape (which the bulk modulus also assumes), and directions are on the conventional cell's three axes.", "known_errors": "Against measurements, the main method's activation energies with equilibrium vacancies, taken at a pure element's chemical potential or midway between the two and not at these records' narrower limits, were 51% off on average (2.25 eV, and at worst 101% too high, for Mo in MoSi₂) for 10 cases in TiC, ZrC, NbC, NiAl, MoSi₂, TiSi₂, CoSi₂ and TiN, and 9 were too high. That misses our mark for the values. The other functionals erred alike. The cell's size and the search's limits explain a part. The rest, which wasn't tested, is probably that real samples are off stoichiometry, and diffuse by clusters of defects or along boundaries. So diffusion in a real film may be many decades faster. The barrier wasn't checked apart from the other terms. In tests, a final mesh 1.6 times as dense moved 9 barriers by 0.01 eV on average (0.4% of their size, and 0.03 eV at most), and 21 vacancies' formation energies by 0.03 eV on average (1.4% of their size, and 0.13 eV at most). Cells of twice the size moved 14 barriers by 0.09 eV on average (3.0% of their size, and 0.39 eV at most), and 12 vacancies' formation energies by 0.07 eV on average (2.3% of their size, and 0.29 eV at most). VASP in our DFT code's place moved 7 barriers by 0.01 eV on average (0.3% of their size, and 0.02 eV at most), and 4 vacancies' formation energies by 0.01 eV on average (0.3% of their size, and 0.02 eV at most). The search can miss a lower path or form. Of 53 routes that a test searched again, twice as hard and with other potentials, 4 ended with a saddle or a resting form over 0.1 eV lower, and 2 with one that much higher, by up to 23% of the barrier. Binding energies are less sure in proportion. The denser mesh moved 7 of them by 0.03 eV on average (9% of their size, and 0.06 eV at most), and the larger cells moved 10 by 0.04 eV (10%, and 0.14 eV at most).", "host": {"name": "NiSi", "structure": "MnP type", "space_group": "Pnma (62)", "r²SCAN lattice constants, Å": [5.113, 3.343, 5.57], "r²SCAN bulk modulus, GPa": 182, "supercell": "96 sites, at least 11.14 Å from their images", "formation energy, eV per atom": {"r²SCAN": -0.47, "PBEsol": -0.59, "RPBE": -0.46, "optB86b-vdW": -0.49}, "r²SCAN mean Bader charges, e": {"Ni": -0.53, "Si": 0.53}, "r²SCAN chemical potentials, in eV from the pure elements'": {"Ni-rich": {"Ni": 0.0, "Si": -0.95}, "Si-rich": {"Ni": -0.95, "Si": 0.0}}}, "values": {"migration barrier, eV": {"r²SCAN": 2.42, "PBEsol": 2.52, "RPBE": 2.26, "optB86b-vdW": 2.33}, "vacancy's formation energy, eV": {"against pure Ni": {"r²SCAN": 2.06, "PBEsol": 2.07, "RPBE": 1.89, "optB86b-vdW": 1.93}, "Ni-rich": {"r²SCAN": 2.06, "PBEsol": 2.07, "RPBE": 1.89, "optB86b-vdW": 1.93}, "Si-rich": {"r²SCAN": 1.11, "PBEsol": 0.89, "RPBE": 0.97, "optB86b-vdW": 0.95}}, "activation energy with equilibrium vacancies, eV": {"Ni-rich": {"r²SCAN": 4.36, "PBEsol": 4.47, "RPBE": 4.03, "optB86b-vdW": 4.15}, "Si-rich": {"r²SCAN": 3.42, "PBEsol": 3.29, "RPBE": 3.11, "optB86b-vdW": 3.17}}, "binding energy of the lowest pair, eV": {"r²SCAN": 0.12, "PBEsol": 0.11, "RPBE": 0.12, "optB86b-vdW": 0.11}, "activation energy at a fixed concentration of vacancies, eV": {"r²SCAN": 2.3, "PBEsol": 2.4, "RPBE": 2.14, "optB86b-vdW": 2.22}, "r²SCAN binding energy of a pair 4.09 Å apart, partly with the quicker settings, eV": 0.04, "the path's highest hop that moves the guest": {"in which": "the guest moves 3.2 Å", "its top over the lowest pair, eV": {"r²SCAN": 2.42, "PBEsol": 2.52, "RPBE": 2.26, "optB86b-vdW": 2.33}}, "directions": "That barrier is for travel along [0 1 0] or any equivalent. A vacancy that goes further than 4.8 Å from the guest wasn't tried, and might open more directions at that barrier.", "migration barrier in all three dimensions (an upper bound), eV": {"r²SCAN": 2.64, "PBEsol": 2.6, "RPBE": 2.39, "optB86b-vdW": 2.53}, "agreement": "r²SCAN, PBEsol, RPBE and optB86b-vdW put the migration barrier from 2.26 to 2.52 eV, a spread of 11% of r²SCAN's value."}, "rates": {"about": "Each is log₁₀ of a rate in s⁻¹, as ν exp(−E/kT) with that functional's energy. ν is 4.1 THz, the frequency in a sine-shaped well of the limiting hop's r²SCAN height, length and mass. That leaves out the entropy and the number of equivalent hops, which can add two or more decades, and an error of 0.1 eV is 0.75 decades at 400 °C.", "one pair's passages over the highest saddle": {"100 °C": {"r²SCAN": -20.1, "PBEsol": -21.4, "RPBE": -17.9, "optB86b-vdW": -18.9}, "400 °C": {"r²SCAN": -5.5, "PBEsol": -6.2, "RPBE": -4.3, "optB86b-vdW": -4.8}, "800 °C": {"r²SCAN": 1.2, "PBEsol": 0.8, "RPBE": 2.0, "optB86b-vdW": 1.7}}}, "the lowest form, in r²SCAN": {"form": "The guest is on a site of Ni, 0.04 Å from its centre. Empty site: Ni (3.9 Å from the guest).", "guest's nearest atoms' distances, Å": {"Si": [2.31, 2.38, 2.42, 2.42, 2.43, 2.49], "Ni": [2.61, 2.64, 2.66, 2.69]}, "guest's Bader charge, e": -0.19, "guest's Bader volume, Å³": 11.8, "guest's moment, μB": 0.0, "relaxation volume, Å³": -2.0, "atoms around the guest (x y z from it, Å)": "Si 1.73 0.03 1.54; Si 0.98 1.74 -1.30; Si 0.92 -1.66 -1.50; Si -1.64 -1.68 0.60; Si -1.62 1.73 0.56; Si -0.87 -0.11 -2.33; Ni -2.52 0.01 -0.71; Ni 2.54 0.02 -0.70; Ni 0.09 -1.63 2.10; Ni 0.08 1.71 2.08; Ni 0.01 -3.26 -0.04; Ni 0.00 3.38 -0.02; Si -0.87 0.04 3.36"}, "the highest saddle, in r²SCAN": {"on a hop in which": "the guest moves 3.2 Å", "guest's nearest atoms' distances, Å": {"Si": [2.11, 2.21, 2.21, 2.36, 2.68], "Ni": [2.25, 2.44, 2.44, 2.66]}, "guest's Bader charge, e": -0.57, "guest's Bader volume, Å³": 12.3, "guest's moment, μB": 0.0, "relaxation volume, Å³": 6.1, "atoms around the guest (x y z from it, Å)": "Si -0.35 0.00 -2.08; Si 0.29 -1.87 1.14; Si 0.29 1.86 1.15; Ni -1.25 0.00 1.87; Si 2.36 0.00 0.09; Ni 1.34 1.69 -1.15; Ni 1.33 -1.69 -1.15; Ni 1.33 0.00 2.30; Si -2.68 0.00 0.07"}, "path": {"about": "Energies here are r²SCAN's with the quicker settings, over form A, which is the lowest with the final ones. These hops can be repeated without end, and each round advances the guest by 1.67 Å along [0 1 0] on average.", "forms": {"A": {"energy, eV": 0.0, "form": "The guest is on a site of Ni, 0.04 Å from its centre. Empty site: Ni (3.9 Å from the guest)."}, "B": {"energy, eV": 0.07, "form": "The guest is on a site of Ni, 0.03 Å from its centre. Empty site: Ni (2.7 Å from the guest)."}, "C": {"energy, eV": 0.12, "form": "The guest is on a site of Ni, 0.07 Å from its centre. Empty site: Ni (3.3 Å from the guest)."}}, "hops": [{"from": "B", "to": "C", "in which": "an atom of Ni moves 2.74 Å", "top, eV": 2.09}, {"from": "C", "to": "C", "in which": "the guest moves 3.2 Å", "top, eV": 2.38}, {"from": "C", "to": "B", "in which": "an atom of Ni moves 2.74 Å", "top, eV": 2.09}, {"from": "B", "to": "B", "in which": "the guest moves 2.69 Å", "top, eV": 1.41}]}, "run_times": ["r²SCAN relaxation of the perfect supercell, in our DFT code (96 atoms): 26 s on 16 vCPUs (AMD EPYC).", "r²SCAN single points at the full cutoff, on the fine mesh with a search for lower electronic states, and on the coarse mesh, in our DFT code, 10 runs (95 to 96 atoms): 656 to 981 s each on 16 vCPUs (AMD EPYC).", "single points in PBEsol, RPBE, optB86b-vdW, in our DFT code, 4 runs (95 to 96 atoms): 66 to 538 s each on 8 vCPUs (AMD EPYC).", "relaxations of a reference crystal or molecule in each functional, in our DFT code, 8 runs (1 to 8 atoms): 6 to 66 s each on 8 vCPUs (AMD EPYC).", "a search for forms and paths with the learned potential PET-MAD-S 1.6, which only proposes structures (95 atoms): 841 s on 8 vCPUs (Intel Xeon).", "a stretch of the search for the lowest path, which is many r²SCAN relaxations and elastic bands, in our DFT code (95 atoms): 1,207 s on 16 vCPUs (AMD EPYC).", "a search for single sites' forms with the learned potential PET-MAD-S 1.6, which only proposes structures, 2 runs (95 to 96 atoms): 56 to 270 s each on 4 vCPUs (AMD EPYC).", "r²SCAN relaxations of one site, in our DFT code, 2 runs (95 to 96 atoms): 29 to 79 s each on 8 vCPUs (AMD EPYC)."]}